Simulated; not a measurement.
{"formula": "Ba2InTaO6", "space_group": "Fm-3m", "property": "band gap", "method": {"name": "HSE06, without phonons or spin–orbit coupling, but for the values that name the coupling", "program": "dft", "known_error": "In our tests on 35 oxides of early transition metals to which it gave over 4 eV, HSE06's gap was always wider than the measured one, mostly an edge of absorption, by 1.0 eV on average."}, "notes": ["The change that spin–orbit coupling makes to the gap is from HSE06 made self-consistent with it."], "values": {"band_gap_eV": 5.91, "gap_type": "indirect, but nearly direct", "valence_top_at": "Γ", "conduction_bottom_at": "X", "least_direct_gap_eV": 5.93, "least_direct_gap_at": "Γ", "band_gap_with_spin_orbit_eV": 5.84, "gap_type_with_spin_orbit": "direct, or nearly so", "least_direct_gap_with_spin_orbit_eV": 5.84}, "structure": {"cell": {"a": 8.305}, "sites": [["Ba", "8c", 0.25, 0.25, 0.25], ["In", "4a", 0, 0, 0], ["Ta", "4b", 0.5, 0.5, 0.5], ["O", "24e", 0.2604, 0, 0]], "relaxed_in": "r²SCAN", "starting_structure": "a calculated one from the Materials Project"}, "ground_state": {"method": "r²SCAN", "program": "dft", "energy_above_hull_meV_per_atom": 0, "band_gap_eV": 4.8, "band_gap_with_spin_orbit_eV": 4.75, "magnetic_order": "none"}, "run_times": {"this_property": ["HSE06 single point with band energies, 2 runs (10 atoms, bands at 1 k-point): 10 s (3×3×3 k-mesh) and 18 s (4×4×4 k-mesh) on 16 vCPUs (AMD EPYC).", "HSE06+SOC single point with band energies (10 atoms, 3×3×3 k-mesh, bands at 1 k-point): 34 s on 16 vCPUs (AMD EPYC).", "Together these used 17 vCPU-minutes."]}}